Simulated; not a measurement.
{"formula": "NH4HCO2", "space_group": "Pc", "property": "spin–orbit splittings at the band edges", "method": {"name": "r²SCAN with spin–orbit coupling", "program": "dft", "known_error": "In our tests on 11 semiconductors with no atom heavier than tellurium, r²SCAN's split-off energies were typically 5% under the measured ones (in Carrier and Wei, arXiv:cond-mat/0403409), while its gaps are usually too narrow, and its spin splittings have had only one test against measurement (Sakano et al., arXiv:1205.3005)."}, "notes": ["The bands, and so the gap, were made self-consistent with spin–orbit coupling, with no atom moved.", "Coordinates of k are in the reciprocal axes of the conventional cell.", "The remaining notes are on the crystal's structure and ground state.", "In a crystal of molecules, the gap in r²SCAN+rVV10 was typically 35 to 45% narrower than by G₀W₀ in our tests."], "values": {"r²SCAN_gap_without_the_coupling_eV": 5.09, "r²SCAN_gap_with_the_coupling_eV": 5.09, "valence_top_at": "zone-boundary point k = (0, 0.5, 0)", "conduction_bottom_at": "zone-boundary point k = (0.5, 0.5, 0)", "valence_spin_splitting_meV": 0, "valence_spin_splitting_coefficient_α_eV_Å": "under 0.05", "conduction_spin_splitting_meV": 0, "conduction_spin_splitting_coefficient_α_eV_Å": "under 0.05"}, "structure": {"cell": {"a": 3.577, "b": 4.654, "c": 9.025, "beta": 89.22}, "sites": [["C", "2a", 0, 0.1224, 0], ["H", "2a", 0.0095, 0.06, 0.4209], ["H", "2a", 0.3196, 0.4042, 0.2006], ["H", "2a", 0.334, 0.237, 0.6708], ["H", "2a", 0.6471, 0.3917, 0.7875], ["H", "2a", 0.6713, 0.4607, 0.603], ["O", "2a", 0.0797, 0.0719, 0.1328], ["O", "2a", 0.9093, 0.3646, 0.9499], ["N", "2a", 0.493, 0.4194, 0.6919]], "relaxed_in": "r²SCAN+rVV10", "starting_structure": "a calculated one from the Materials Project"}, "ground_state": {"method": "r²SCAN+rVV10", "program": "dft", "energy_above_hull_meV_per_atom": 56, "magnetic_order": "none"}, "notes_on_the_results": {"notes": ["Without the coupling, neither edge is a threefold level that lies clear of the other bands, so no split-off energy is given.", "Spins at the valence edge: the band's two branches lie within 1 meV of each other. Near the zone-boundary point k = (0, 0.5, 0) they have no splitting that is linear in k, or one with a coefficient under 0.05 eV Å.", "Spins at the conduction edge: the band's two branches lie within 1 meV of each other. Near the zone-boundary point k = (0.5, 0.5, 0) they have no splitting that is linear in k, or one with a coefficient under 0.05 eV Å."]}, "run_times": {"this_property": ["r²SCAN single point (18 atoms, 60 k-points): 8 s on 4 vCPUs (AMD EPYC).", "r²SCAN single point (18 atoms, 252 k-points): 7 s on 16 vCPUs (AMD EPYC).", "r²SCAN single point with band energies (18 atoms, 60 k-points, bands at 150 k-points): 10 s on 16 vCPUs (AMD EPYC).", "r²SCAN single point with band energies, 2 runs (18 atoms, 60 k-points): 9 s (bands at 30 k-points) and 11 s (bands at 19 k-points) on 4 vCPUs (AMD EPYC).", "r²SCAN+SOC single point with band energies (18 atoms, 60 k-points, with a search for the band edges over many further k-points): 20 s on 16 vCPUs (AMD EPYC).", "Together these used 12 vCPU-minutes."]}}